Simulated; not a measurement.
{"formula": "BaSr2F6", "space_group": "I4/mmm", "property": "point defect", "of": {"defect": "La on Ba's site"}, "method": {"name": "r²SCAN supercell at one k-point, searched from several starting structures in PBEsol, relaxed in VASP, given its energies by single points in our DFT code, corrected for its size, and set against HSE06's band edges", "program": "VASP 6.6.1 for the supercells' structures, with our DFT code for their energies, our DFT code for the band edges and the permittivity, and pydefect 0.10.1 for the correction", "known_error": "Twenty donors' levels were 0.15 eV from measured ones on average, but the seven deeper than 0.1 eV were 0.4 off and the worst 1.4; formation energies were 0.5 eV off for Schottky and Frenkel pairs, nearly all in halides, and a like calculation of neutral oxygen vacancies was 0.8 eV off. All those tests but the oxygen vacancies' had VASP's energies for the supercells, and not our DFT code's. The cells weren't relaxed again in our DFT code, which would usually change the energies only slightly."}, "notes": ["Charges from +1 to −1 were calculated, in a supercell of 81 atoms whose images lie 12.5 Å apart. There, at one mean-value k-point, away from Γ, VASP relaxed eleven defect structures with PBEsol, and then, with r²SCAN, the best at each charge that the defect held. A relaxation stops, often at its first step in the second functional, once it is predicted to gain under 4 meV more in the first or 8 meV in the second, and that gain is counted. One that runs out of steps may have up to 50 meV left. The size correction (after Kumagai and Oba) uses a static permittivity of 7.1.", "Where La has a partly filled d or f shell, its levels are less sure, since r²SCAN misplaces such a shell.", "Each charge's spin was chosen at a k-point that splits degenerate levels, and in PBEsol unless another came close there, so a higher one may be the true one. Only the nearest neighbours are listed, so longer bonds may be left out. HSE06 often makes so wide a gap too narrow, by a few tenths of an eV or, in the widest, by over 2 eV, so levels may lie further from one edge or both than is given, and one just inside the true gap may be missed. The edges' error also passes into the formation energies of charged states, and of those with a shallow or localised carrier.", "The remaining notes are on the crystal's structure and ground state.", "The gap of a halide in r²SCAN is typically 25 to 35% too narrow, by our tests."], "caution": "Some of these results are doubtful; see the notes after them.", "values": {"host_band_gap_eV": 8.66, "stable_charges": [1, 0], "further_charges_may_be_stable": true, "transition_levels": [{"charges": "+1/0", "above_valence_band_eV": null, "below_conduction_band_eV": null}], "formation_energy_with_fermi_level_at_valence_band_top_eV": {"+1": -7.26, "0": null}, "formation_energy_with_fermi_level_in_mid_gap_eV": -2.93, "growth_for_these_energies": {"favours_the_defect": "most", "chemical_potentials_from_elements_at_0_K_eV": {"La": 0.0, "Ba": -0.45}, "in_equilibrium_with": ["the phases into which the crystal would decompose, in its place", "elemental La", "solid BaF₂ from the Materials Project", "solid Ba₄La₃F₁₇ (structure by analogy)"]}, "unpaired_electrons": {"+1": 0, "0": 1}}, "structure": {"cell": {"a": 4.177, "c": 17.895}, "sites": [["Ba", "2a", 0, 0, 0], ["Sr", "4e", 0, 0, 0.3295], ["F", "4d", 0, 0.5, 0.25], ["F", "8g", 0, 0.5, 0.0904]], "relaxed_in": "r²SCAN", "starting_structure": "a calculated one from the Alexandria database"}, "ground_state": {"method": "r²SCAN", "program": "our DFT code", "energy_above_hull_meV_per_atom": 14, "magnetic_order": "none"}, "notes_on_the_results": {"notes": ["Aligned by the mean electrostatic potential, HSE06's valence-band top lies 1.03 eV below r²SCAN's, and its conduction-band bottom 0.41 eV above r²SCAN's, whose gap is 7.23 eV with the supercell's settings. Unless it is said below, a deep level stays put while those edges move, so its depth changes by that edge's shift.", "The formation energies and levels are from single points in our DFT code with r²SCAN, at the same k-point, on the structures that VASP relaxed: the perfect cell's and the defect's at charges of +1, 0 and −1. The elements' energies are our DFT code's too, as the chemical potentials are. The structures, the spins, the orbitals that decide which states count and the relaxation that follows a capture are VASP's. So are r²SCAN's own gap and band edges above.", "At a charge of +1, it has 8 F at 2.44 Å, where Ba had 8 F at 2.64 Å. At a charge of 0, with one unpaired electron and 45% of the atoms' spin on one La, it has 8 F at 2.46 to 2.53 Å, where Ba had 8 F at 2.64 Å. At a charge of −1, with two unpaired electrons and 49% of the atoms' spin on one La and two Ba, it has 8 F at 2.46 to 2.53 Å, where Ba had 8 F at 2.64 Å.", "These energies put the crystal 14 meV per atom above its competing phases of other formulas, which is within the functional's error, so it is taken as level with them, which narrows the chemical potentials' range or fixes them.", "The following capture's numbers are only for information, and aren't settled, since the energy of one of its two charges isn't. At a charge of 0 the defect can capture a hole from the valence-band top, which frees 7.87 eV. The atoms then move, by 3.3 amu^½ Å in mass-weighted distance, and give 1.52 eV to phonons, so the emission peaks at 6.35 eV. Of that relaxation, 0.55 eV is the correction for the cell's size, mostly for the ions' polarisation beyond it. The motion and its forces are only those within the cell. By the forces that set off that motion, the phonons' mean energy is 36 meV, and so the Huang–Rhys factor is 42. That makes the band 0.55 eV wide at half its height in the cold, and 0.71 eV at 300 K. The two states' parabolas cross 6.6 eV up, which is the classical barrier to capture without light. Any error in HSE06's gap passes into these energies.", "At a charge of 0 the electron settles on La, whose empty 4f levels r²SCAN puts too low, so that charge's energy and levels aren't settled. At a charge of −1, but for the move of the conduction-band bottom to HSE06's, electrons are bound hardly more deeply than in the perfect crystal, if at all, and may lie on the host. So that charge isn't counted. Whether a charge more negative than 0 is stable isn't known, since that turns on an energy that this method can't give.", "These numbers aren't settled, and are only for information. With the Fermi level at the valence-band top, the formation energy came out at 0.62 eV at a charge of 0 and 9.02 eV at −1. Counted from the valence-band top, the runs put the level (+1/0) at 7.87 eV and the level (0/−1) at 8.40 eV.", "F₂ is taken as no richer than at 1000 K and 1 bar, and all else is at 0 K. With the Fermi level less than 7.26 eV above the valence-band top its energy is below zero, so it would form until it had pushed the Fermi level back.", "Since r²SCAN puts La's 4f levels too low, the charge of 0 may not be stable at all."]}, "run_times": {"this_property": ["Our DFT code, r²SCAN single point (9 atoms, 64 k-points): 6 s on 4 vCPUs (AMD EPYC).", "Our DFT code, HSE06 single point with band energies (9 atoms, 75 k-points, bands at 4 k-points): 39 s on 16 vCPUs (AMD EPYC).", "Our DFT code, r²SCAN single point with band energies (9 atoms, 147 k-points, bands at 4 k-points): 7 s on 4 vCPUs (AMD EPYC).", "Our DFT code, r²SCAN DFPT Γ-point phonons, permittivity and Born charges with their ground state (9 atoms, 64 k-points, further k-points of its own for the field's response): 15 s on 16 vCPUs (AMD EPYC).", "pydefect, finite-size charge corrections, 14 runs: 2 to 3 s each on 4 vCPUs, summing to 32 s.", "Our DFT code, r²SCAN single point, 4 runs (81 atoms, 1 k-point): from 30 s to 98 s (spin-polarised) on 4 vCPUs (Intel Xeon), summing to 4.7 min.", "Its runs, timed or not, include those on the perfect crystal, and any on an element, but not those behind its hull of competing phases."]}}